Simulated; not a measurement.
{"formula": "Nb5PdPt4", "space_group": "P4/mmm", "property": "orbital make-up of the electronic states", "method": {"name": "r²SCAN, with Löwdin's projections of the states", "program": "our DFT code", "known_error": "In our tests on 61 crystals, our DFT code and VASP agreed within 0.05 eV on a centre and 1 point on a share nine times in ten, but another choice of orbitals often changes a share by 10 to 60% of itself, and typically moves a centre by 0.1 eV, or by 0.3 for an early metal's d and 0.7 for a metal's p."}, "notes": ["Our DFT code projects the states on free atoms' orbitals, made orthogonal by Löwdin's method, and our own script averages over energy, so counts and shares are approximate.", "A shell's centre is the mean energy of the middle 80% of its filled states, over all its element's atoms, and its marks are the means around their 10% and 90% points. Its count includes its share of the bonds, so a formally empty shell has one too.", "Energies are from the Fermi level, and states are counted down to −12 eV, or −17 for Nb 4d. A shell may have gaps between its marks, so its centre is a mean and needn't be a level. Weight in a distant band can pull a mark far out, and the centre too.", "Densities of states are of both spins, and are converged to about 5%, except beside narrow peaks and in dips. Those at the Fermi level are averaged over about 0.1 eV, so beside a steep edge they take in its tail.", "The rest of the states lies in shells that aren't named, such as most elements' outer s, or in no orbital, as between the atoms. Most metals' empty p shells aren't projected on, so their neighbours' counts and shares take in part of that weight.", "These states are calculated without spin–orbit coupling, which would split Pt 5d."], "structure": {"cell": {"a": 2.803, "c": 20.55}, "sites": [["Nb", "1a", 0, 0, 0], ["Nb", "2g", 0, 0, 0.2001], ["Nb", "2g", 0, 0, 0.3999], ["Pd", "1d", 0.5, 0.5, 0.5], ["Pt", "2h", 0.5, 0.5, 0.1], ["Pt", "2h", 0.5, 0.5, 0.2999]], "relaxed_in": "r²SCAN", "starting_structure": "a calculated one from the Alexandria database"}, "values": {"filled_shells": {"Nb 4d": {"electrons_per_atom": 4.2, "centre_eV": -2.5, "lower_mark_eV": -5.7, "upper_mark_eV": -0.5}, "Pd 4d": {"electrons_per_atom": 9.1, "centre_eV": -3.73, "lower_mark_eV": -5.1, "upper_mark_eV": -1.9}, "Pt 5d": {"electrons_per_atom": 8.8, "centre_eV": -4.23, "lower_mark_eV": -5.9, "upper_mark_eV": -2.1}}, "states_at_the_fermi_level_per_eV_per_atom": 0.6, "mean_states_per_eV_per_atom_in_ranges_from_the_fermi_level": {"−1.5 to 0 eV": 0.82, "−0.3 to 0 eV": 0.68, "0 to 0.3 eV": 0.55, "0 to 1.5 eV": 0.77}, "shares_at_the_fermi_level_percent": {"Nb 4d": 64, "Pt 5d": 23, "Pd 4d": 5, "the rest": 8}, "states_at_the_fermi_level_per_eV_per_atom_of_its_element": {"Nb 4d": 0.77, "Pd 4d": 0.28, "Pt 5d": 0.34}}, "ground_state": {"method": "r²SCAN", "program": "our DFT code", "energy_above_hull_meV_per_atom": 16, "magnetic_order": "none"}, "notes_on_the_results": {"notes": ["Within 1.5 eV of the Fermi level the density of states, per eV and atom and averaged over about 0.1 eV, is highest (1.11) at −1.40 eV. Within 1.5 eV of the Fermi level it is lowest (0.55) at +0.20 eV."]}, "run_times": {"this_property": ["Our DFT code, r²SCAN single point with density of states (10 atoms, 507 k-points, 2,116-point k-mesh for the density of states): 21 s on 16 vCPUs (AMD EPYC)."]}}